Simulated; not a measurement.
{"series": "surface segregation, as the cover changes (dopant: Ge; crystal: Si; face: (001)-2×1; strain: strained by −1.5% in its plane)", "what_changes": "the cover", "about": "These values are gathered from the members' own records, and the series may have further members that aren't given here. A pair of members is compared in the methods that have both. The methods disagree on it if two put it in opposite orders, each by more than any stated margin, and it's otherwise too close to tell if one is within that margin. Signs are counted likewise. A percentage is null where the mean size is within the margin. Agreement between methods doesn't show that they're right.", "quantities": [{"quantity": "the segregation energy from a deep layer to the lowest site in the outermost layer of the atoms that it replaces, with any cover left in place, in eV", "methods_and_checks": ["Plane-wave PAW DFT on slabs in the DFT code, with no zero-point terms. The structures were relaxed with r²SCAN+rVV10, and any other method is a single point on those. This sort of step missed our check against measurements. Against 6 measured segregation enthalpies on Si(001) and Ge(001), r²SCAN+rVV10 was off by 0.29 eV on average (53% of their mean size), and too low in 4. On the same structures the error was 0.30 eV (53%) in HSE06-D3(BJ), 0.26 eV (47%) in rev-vdW-DF2, 0.28 eV (51%) in RPBE. Of 9 differences over 0.3 eV between those cases, r²SCAN+rVV10 had the right sign in 8, and was off by 0.39 eV (72%) on average. The references are all one laboratory's, from growth that may not have reached equilibrium, and no compound was checked. RPBE has no dispersion term, so can put a state that dispersion binds, as it does a large adsorbed molecule, far too high. The methods' agreement is therefore also counted without it. "], "members": [{"member": "H", "r²SCAN+rVV10": 0.08, "HSE06-D3(BJ)": 0.08, "rev-vdW-DF2": 0.07, "RPBE": 0.06, "ωB97M-V": 0.1}, {"member": "none", "r²SCAN+rVV10": -0.36, "HSE06-D3(BJ)": -0.35, "rev-vdW-DF2": -0.43, "RPBE": -0.45}], "agreement": {"margin": 0.03, "all methods but RPBE": {"on_each_member's_sign": {"agree": 2, "disagree": 0}, "on_each_pair's_order": {"agree": 1, "disagree": 0}}, "all methods": {"on_each_member's_sign": {"agree": 2, "disagree": 0}, "on_each_pair's_order": {"agree": 1, "disagree": 0}}, "HSE06-D3(BJ) against r²SCAN+rVV10": {"on_each_member's_sign": {"agree": 2, "disagree": 0}, "on_each_pair's_order": {"agree": 1, "disagree": 0}, "mean_difference": 0.005, "mean_absolute_difference_as_percent_of_the_mean_size": 2.3, "mean_absolute_difference_in_changes_between_members_as_percent_of_their_mean_size": 2.3}, "rev-vdW-DF2 against r²SCAN+rVV10": {"on_each_member's_sign": {"agree": 2, "disagree": 0}, "on_each_pair's_order": {"agree": 1, "disagree": 0}, "mean_difference": -0.04, "mean_absolute_difference_as_percent_of_the_mean_size": 18.2, "mean_absolute_difference_in_changes_between_members_as_percent_of_their_mean_size": 13.6}, "RPBE against r²SCAN+rVV10": {"on_each_member's_sign": {"agree": 2, "disagree": 0}, "on_each_pair's_order": {"agree": 1, "disagree": 0}, "mean_difference": -0.055, "mean_absolute_difference_as_percent_of_the_mean_size": 25.0, "mean_absolute_difference_in_changes_between_members_as_percent_of_their_mean_size": 15.9}}}, {"quantity": "the segregation energy from a deep layer to the lowest site in the second outermost layer of the atoms that it replaces, with any cover left in place, in eV", "methods_and_checks": ["Plane-wave PAW DFT on slabs in the DFT code, with no zero-point terms. The structures were relaxed with r²SCAN+rVV10, and any other method is a single point on those. This sort of step missed our check against measurements. Against 6 measured segregation enthalpies on Si(001) and Ge(001), r²SCAN+rVV10 was off by 0.29 eV on average (53% of their mean size), and too low in 4. On the same structures the error was 0.30 eV (53%) in HSE06-D3(BJ), 0.26 eV (47%) in rev-vdW-DF2, 0.28 eV (51%) in RPBE. Of 9 differences over 0.3 eV between those cases, r²SCAN+rVV10 had the right sign in 8, and was off by 0.39 eV (72%) on average. The references are all one laboratory's, from growth that may not have reached equilibrium, and no compound was checked. RPBE has no dispersion term, so can put a state that dispersion binds, as it does a large adsorbed molecule, far too high. The methods' agreement is therefore also counted without it. "], "members": [{"member": "H", "r²SCAN+rVV10": -0.02, "HSE06-D3(BJ)": -0.01, "rev-vdW-DF2": -0.02, "RPBE": -0.02, "ωB97M-V": -0.02}, {"member": "none", "r²SCAN+rVV10": -0.01, "HSE06-D3(BJ)": -0.02, "rev-vdW-DF2": -0.05, "RPBE": -0.04}], "agreement": {"margin": 0.03, "all methods but RPBE": {"on_each_member's_sign": {"agree": 0, "disagree": 0, "too_close_to_tell": 2}, "on_each_pair's_order": {"agree": 0, "disagree": 0, "too_close_to_tell": 1}}, "all methods": {"on_each_member's_sign": {"agree": 0, "disagree": 0, "too_close_to_tell": 2}, "on_each_pair's_order": {"agree": 0, "disagree": 0, "too_close_to_tell": 1}}, "HSE06-D3(BJ) against r²SCAN+rVV10": {"on_each_member's_sign": {"agree": 0, "disagree": 0, "too_close_to_tell": 2}, "on_each_pair's_order": {"agree": 0, "disagree": 0, "too_close_to_tell": 1}, "mean_difference": 0.0, "mean_absolute_difference_as_percent_of_the_mean_size": null, "mean_absolute_difference_in_changes_between_members_as_percent_of_their_mean_size": null}, "rev-vdW-DF2 against r²SCAN+rVV10": {"on_each_member's_sign": {"agree": 0, "disagree": 0, "too_close_to_tell": 2}, "on_each_pair's_order": {"agree": 0, "disagree": 0, "too_close_to_tell": 1}, "mean_difference": -0.02, "mean_absolute_difference_as_percent_of_the_mean_size": null, "mean_absolute_difference_in_changes_between_members_as_percent_of_their_mean_size": null}, "RPBE against r²SCAN+rVV10": {"on_each_member's_sign": {"agree": 0, "disagree": 0, "too_close_to_tell": 2}, "on_each_pair's_order": {"agree": 0, "disagree": 0, "too_close_to_tell": 1}, "mean_difference": -0.015, "mean_absolute_difference_as_percent_of_the_mean_size": null, "mean_absolute_difference_in_changes_between_members_as_percent_of_their_mean_size": null}}}]}